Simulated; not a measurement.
{"formula": "SrPd2SnSb", "space_group": "P4/nmm", "property": "electric field gradients and quadrupole couplings", "method": {"name": "r²SCAN", "program": "our DFT code", "known_error": "In our tests on 74 crystals, 83 quadrupole couplings of various elements lay typically 10% from the measured ones, and within 25% four times in five, though small ones can be far off."}, "notes": ["The gradients are for atoms at rest. Vzz is the tensor's principal value of largest size. A coupling is the size of eQVzz/h, for the isotope's tabulated quadrupole moment Q (Stone, IAEA, INDC(NDS)-0833, 2021). A site's number counts its element's sites in the structure's order.", "Spin–orbit coupling is left out, which can move the gradients at and beside Sn and Sb. In our tests it moved some heavy elements' by next to nothing, and Bi's in Bi₂Se₃ by over half."], "caution": "Some of these results are doubtful; see the notes after them.", "values": {"sites": {"Sr": {"Vzz_1e21_V_per_m2": 1.36, "asymmetry": 0.0, "isotope": "87Sr", "quadrupole_coupling_size_MHz": 10.0, "highest_NQR_line_MHz": 1.67}, "Pd1": {"Vzz_1e21_V_per_m2": 1.72, "asymmetry": 0.0, "isotope": "105Pd", "quadrupole_coupling_size_MHz": 27.5, "highest_NQR_line_MHz": 8.25}, "Pd2": {"Vzz_1e21_V_per_m2": -1.8, "asymmetry": 0.0, "isotope": "105Pd", "quadrupole_coupling_size_MHz": 28.7, "highest_NQR_line_MHz": 8.62}, "Sn": {"Vzz_1e21_V_per_m2": -12.0, "asymmetry": 0.0}, "Sb": {"Vzz_1e21_V_per_m2": 4.3, "asymmetry": 0.0, "Vzz_axis": "along c (towards a neighbouring Pd)", "isotope": "121Sb", "quadrupole_coupling_size_MHz": 56.4, "highest_NQR_line_MHz": 16.9}}}, "structure": {"origin_choice": 2, "cell": {"a": 4.594, "c": 10.96}, "sites": [["Sr", "2c", 0.25, 0.25, 0.2413], ["Pd", "2a", 0.75, 0.25, 0], ["Pd", "2c", 0.25, 0.25, 0.6309], ["Sn", "2b", 0.75, 0.25, 0.5], ["Sb", "2c", 0.25, 0.25, 0.8722]], "relaxed_in": "r²SCAN", "starting_structure": "a calculated one from the Open Quantum Materials Database"}, "ground_state": {"method": "r²SCAN", "program": "our DFT code", "energy_above_hull_meV_per_atom": 0, "magnetic_order": "none"}, "notes_on_the_results": {"notes": ["At Sb, a coarser mesh of k-points changes the gradient by 6%.", "By Löwdin's projections, Sb's p orbital along the axis of Vzz holds 1.14 electrons, and the two across it 1.21 each on average. These counts move charge from anions to cations, so they compare only between sites with like neighbours, and to about 0.03 electron. In our tests an imbalance of under 0.2 electron followed the gradient poorly.", "The gradient at Pd1 and Pd2 is what is left of large parts that cancel. In our repeats of gradients over 0.3 × 10²¹ V/m² that passed our other checks, our DFT code's and VASP's sizes differed by over a quarter at 3 of 36 sites of Pd and 12 of 55 of Pt.", "At Sr, Pd1, Pd2 and Sn, a coarser mesh of k-points may change the gradient by up to a quarter, or by 0.04 × 10²¹ V/m² where it is small."]}, "run_times": {"this_property": ["Our DFT code, r²SCAN single point with electric field gradients (10 atoms, 1,620 k-points): 19 s on 16 vCPUs (AMD EPYC).", "Our DFT code, r²SCAN single point with electric field gradients (10 atoms, 784 k-points): 29 s on 4 vCPUs (AMD EPYC).", "Our DFT code, r²SCAN single point (10 atoms, 384 k-points): 30 s on 4 vCPUs (AMD EPYC).", "Together these used 9.0 vCPU-minutes."]}}